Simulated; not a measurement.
{"formula": "Ti6Sb2P", "space_group": "P-62m", "property": "Bader charges", "method": {"name": "r²SCAN, with Bader's analysis of the density", "program": "our DFT code", "known_error": "In our tests on over 100 crystals, our DFT code's and VASP's mean charges of an element differed by 0.01 e in the median, and by about 0.3 e at most, in perchlorates, where our DFT code's match a calculation with all the electrons."}, "notes": ["A Bader charge is not an oxidation state: in a salt it's usually smaller, and in an alloy it also counts how the atoms share the space.", "Our own script averages the atoms' charges, and gives any maximum of the density on a bond between two like atoms of a non-metal or metalloid to those atoms.", "Electrons between the atoms, as in an electride, count as an atom's unless the density has a maximum there.", "The values leave out spin–orbit coupling."], "values": {"mean_charges_e": {"Ti": 1.0, "Sb": -1.79, "P": -2.42}, "mean_basin_volumes_Å3": {"Ti": 12.5, "Sb": 29.8, "P": 21.8}}, "structure": {"cell": {"a": 7.084, "c": 3.599}, "sites": [["Ti", "3f", 0.237, 0, 0], ["Ti", "3g", 0.6263, 0, 0.5], ["Sb", "2c", "1/3", "2/3", 0], ["P", "1b", 0, 0, 0.5]], "relaxed_in": "r²SCAN", "starting_structure": "a calculated one from the Open Quantum Materials Database"}, "ground_state": {"method": "r²SCAN", "program": "our DFT code", "energy_above_hull_meV_per_atom": 0, "magnetic_order": "none"}, "run_times": {"this_property": ["Our DFT code, r²SCAN single point with Bader charges (9 atoms, 686 k-points): 37 s on 4 vCPUs (AMD EPYC)."]}}